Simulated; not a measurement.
{"title": "On fluorinated bixbyite Y₂O₃(111), with 3.1 F per nm², one Y atom takes 2 CO", "sort": "ligand addition", "process": "A model of a step in thermal atomic layer etching. Materials and reagents are varied systematically, so this pair needn't be a known or workable etch.", "surface": "fluorinated bixbyite Y₂O₃(111), with 3.1 F per nm². The reacting atom is one of the top Y atoms, chosen for its bonds to F. It starts with 3 O and 3 F as neighbours, of which no F is terminal.", "notation": "Each energy is that of its equation's right side less the left, so it's negative where energy is released. What isn't in square brackets is a gas.", "series": [{"series": "On fluorides and fluorinated surfaces, a metal atom takes 2 CO", "what_changes": "the surface", "here": "fluorinated bixbyite Y₂O₃(111), with 3.1 F per nm²"}, {"series": "On fluorinated bixbyite Y₂O₃(111), with 3.1 F per nm², one Y atom takes 2 of a neutral base", "what_changes": "the ligand", "here": "CO"}, {"series": "On fluorinated bixbyite Y₂O₃(111), with 3.1 F per nm², one Y atom takes one CO after another", "what_changes": "their number", "here": 2}], "method": {"slab": "The slab was cut from the bulk crystal, with 3 trilayers, of which the lowest is held. Some of the top layer's O were each exchanged for two F, at places that were sought with the learned potential PET-MAD and ranked in r²SCAN+rVV10. Its back has the same ending, which is held too. For this record DFT relaxed all but the 43 held atoms of the slab's 126 (Y₄₈O₆₆F₁₂), in a periodic cell of 14.97 by 14.97 Å at 120° (1.94 nm²) that is 27.5 Å high.", "dft": "Plane-wave PAW DFT in our DFT code, with a cutoff of 570 eV (around which the plane waves fade out), the Γ point alone, Gaussian smearing of 0.02 eV and a dipole correction. Each gas is one molecule in a box, at the same cutoff. Structures were converged on r²SCAN+rVV10's own forces, to 0.03 eV/Å unless a doubt says otherwise, by our optimiser, in which a learned potential only chooses the next point. Each energy is then a single point with a search for lower electronic states, magnetic ones included. The values in HSE06-D3(BJ), rev-vdW-DF2, RPBE and ωB97M-V are such single points on r²SCAN+rVV10's structures, and not those methods' own minima or saddles. RPBE has no dispersion term, so can put a state that dispersion binds, as it does a large adsorbed molecule, far too high.", "search": "Each changed surface was searched with the potential PET-MAD-S 1.6, learned from r²SCAN without spin, with D3(BJ) added, in 144 to 528 relaxations from random starts, short hot dynamics, ligands placed anew and hops of anions. Only forms in which every ligand is whole and bonded to the reacting atom, and no other metal atom has moved by over 1.6 Å, were counted. Those counts include a deeper search, from new starts and with more moves of anions, for the surface without its Y atom and 3 F. The vacancy was also searched without the limit on moves, which found nothing over 0.1 eV below the given form. More starts were then made from these states' forms and their relatives' (with other ligands, or more or fewer, on this slab or a like one), and most were first relaxed and ranked with a second learned potential. Such a start led DFT to the given form of [the surface without its Y atom and 3 F]. This record's counts and times leave out that ranking, and the starts that weren't kept. Molecules' shapes and spins were searched with the learned potential OrbMol-v2. DFT relaxed the lowest one or few of each, and its own lowest is given. A lower form may exist."}, "known_errors": ["This sort of step hasn't been checked against measurements on surfaces.", "A search with twice the effort and another seed led DFT to a form of one of the changed surfaces over 0.1 eV lower in 11 of 46 repeated cases (by up to 1.33 eV). Those repeats were made without any deeper search. On halides, slabs with 1.5 to 2.1 times the atoms changed 12 cases' energies by 0.076 eV on average (2.1% of their mean size), and by at most 0.22. VASP, on the same structures and where it found the same total moments, changed 26 cases' energies by 0.035 eV on average (1.3% of their mean size), and by at most 0.18. A finer k-mesh changed 24 cases' energies by 0.007 eV on average (0.2% of their mean size), and by at most 0.08.", "With two or more ligands on the atom, one search alone can miss a far lower form. ", "Molecules and crystals passed our check of the changes between like cases, against measured or tabulated enthalpies, which include the vibrations that these energies lack. r²SCAN+rVV10's mean errors, with their shares of the enthalpies' mean size, were 0.17 eV (5%) for 19 sublimations of halides, 0.10 eV (9%) for 13 gaseous dimers and adducts, 0.31 eV (33%) for 9 gas reactions that each exchange two to four F for Cl (half of it from InF₃ alone) and 0.33 eV (35%) for 4 reactions that form gaseous acetylacetonates. In the first two groups its values mostly lie above the enthalpies. On r²SCAN+rVV10's structures the four shares were 4, 8, 50 and 52% in HSE06-D3(BJ); 11, 10, 39 and 46% in rev-vdW-DF2; 43, 42, 41 and 53% in RPBE; 4, 5, 35 and 24% in ωB97M-V.", "Energies are electronic ones, extrapolated to no smearing, with no zero-point, thermal or entropy terms and no spin–orbit coupling. They hold for this slab and coverage, and the slab's size wasn't varied for this case.", "These are differences between minima. No barrier was calculated, nor any decomposition of the ligands, and each gas is the one written molecule, though some would condense or form larger ones."], "values": [{"quantity": "energy for the atom to leave as its plain halide", "definition": "[the starting surface] → [the surface without its Y atom and 3 F] + YF₃", "eV": {"r²SCAN+rVV10": 8.57, "HSE06-D3(BJ)": 8.31, "rev-vdW-DF2": 7.67, "RPBE": 5.84, "ωB97M-V": 8.84}, "agreement": "The 4 methods with dispersion agree on the sign, and span 1.17 eV, or 14% of r²SCAN+rVV10's value. RPBE, without dispersion, has the same sign as r²SCAN+rVV10."}, {"quantity": "energy of the whole removal from this site", "definition": "[the starting surface] + 2 CO → [the surface without its Y atom and 3 F] + YF₃(CO)₂", "eV": {"r²SCAN+rVV10": 7.55, "HSE06-D3(BJ)": 7.35, "rev-vdW-DF2": 6.71, "RPBE": 5.13, "ωB97M-V": 7.91}, "agreement": "The 4 methods with dispersion agree on the sign, and span 1.20 eV, or 16% of r²SCAN+rVV10's value. RPBE, without dispersion, has the same sign as r²SCAN+rVV10."}], "notes": ["In 144 relaxations, from the site as it was prepared, the potential found no minimum for the Y atom with 2 CO on it, or for a state on the way to it. Most often a ligand was no longer bonded to the reacting atom. So the values that need it aren't given.", "In the search for the surface with 1 CO on its Y atom, the learned potential met a form 0.19 eV below its own lowest, in which a ligand was no longer bonded to the reacting atom, and which DFT didn't calculate. That form was passed over, so the state may be metastable."], "states": {"about": "All of these are r²SCAN+rVV10's, unless a key names another method. An atom's number is its place in the cell, and a bonded neighbour is any atom within about 1.3 times the sum of the covalent radii. A slab's gap and edges are those of the whole thin slab at its k-points, surface states and underside included, so they aren't the material's own. Where a molecule has no bound empty level, its LUMO is a state of its box. The dipole is the whole cell's, and is positive where its positive end is on top. Numbers differ from state to state. Positions are those of the reacting atom, its ligands and their bonded neighbours, or of the atoms around a vacancy, with the vacuum along +z.", "each": [{"state": "the starting surface", "formula": "Y₄₈O₆₆F₁₂", "bonded_neighbours_Å": {"Y102": "O86 2.19, O85 2.19, O84 2.19, F121 2.33, F123 2.33, F122 2.33"}, "bonds_that_tie_it_to_the_surface_Å": {"Y102": [2.19, 2.19, 2.19, 2.33, 2.33, 2.33]}, "bader_charges_e": {"Y102": 2.26}, "gap_eV": {"r²SCAN+rVV10": 4.25, "HSE06-D3(BJ)": 5.17}, "band_edges_from_the_vacuum_eV": {"r²SCAN+rVV10": {"highest_filled": -6.06, "lowest_empty": -1.8}, "HSE06-D3(BJ)": {"highest_filled": -6.75, "lowest_empty": -1.59}}, "dipole_e_Å": 0.07, "positions_Å": "O84 9.13 14.06 12.33; O85 7.61 10.98 12.33; O86 5.71 13.84 12.33; Y102 7.48 12.96 13.26; F121 7.43 14.99 14.40; F122 9.27 11.99 14.40; F123 5.75 11.90 14.40"}, {"state": "the surface with 1 CO on its Y atom", "formula": "Y₄₈CO₆₇F₁₂", "other_starts_relaxed_by_dft_lie_higher_by_eV": [0.44], "bonded_neighbours_Å": {"Y102": "O84 2.19, O85 2.19, O86 2.19, F121 2.37, F122 2.37, F123 2.37, C127 2.89"}, "bonds_that_tie_it_to_the_surface_Å": {"Y102": [2.19, 2.19, 2.19, 2.37, 2.37, 2.37]}, "ligands'_bonds_to_metal_atoms_Å": ["CO: C127–Y102 2.89"], "rise_from_its_starting_place_Å": 0.09, "bader_charges_e": {"Y102": 2.25, "C127": 1.2, "sum over the ligands": 0.02}, "gap_eV": {"r²SCAN+rVV10": 3.79, "HSE06-D3(BJ)": 5.07}, "dipole_e_Å": 0.16}, {"state": "CO", "formula": "CO", "bader_charges_e": {"C1": 1.21}}, {"state": "the surface without its Y atom and 3 F", "formula": "Y₄₇O₆₆F₉", "other_starts_relaxed_by_dft_lie_higher_by_eV": [0.17, 0.38, 0.61], "bonded_neighbours_Å": {"O85": "Y109 2.07, Y61 2.15, Y99 2.30", "O84": "Y110 2.07, Y59 2.15, Y100 2.30", "O86": "Y108 2.07, Y60 2.15, Y101 2.31", "F121": "Y109 2.23, Y100 2.24", "F122": "Y108 2.23, Y99 2.24", "F120": "Y110 2.23, Y101 2.24", "Y110": "O84 2.07, O117 2.23, O88 2.24, O92 2.28, F120 2.23", "Y108": "O86 2.07, O119 2.23, O89 2.23, O90 2.28, F122 2.23"}, "gap_eV": {"r²SCAN+rVV10": 3.64, "HSE06-D3(BJ)": 4.48}, "dipole_e_Å": 0.29, "positions_Å": "O84 9.35 14.15 12.23; O85 7.58 10.74 12.23; O86 5.52 13.98 12.23; Y108 4.05 13.18 13.46; Y110 9.39 15.81 13.46; F120 7.50 15.48 14.60; F121 9.66 11.68 14.60; F122 5.29 11.71 14.60"}, {"state": "YF₃(CO)₂", "formula": "YC₂O₂F₃", "other_starts_relaxed_by_dft_lie_higher_by_eV": [0.09], "bonded_neighbours_Å": {"Y1": "F3 2.01, F4 2.01, F2 2.01, C7 2.71, C5 2.72"}, "bader_charges_e": {"Y1": 2.27, "F2": -0.78, "F3": -0.78, "F4": -0.78, "C5": 1.18, "C7": 1.18}, "homo_lumo_gap_eV": {"r²SCAN+rVV10": 5.14, "HSE06-D3(BJ)": 6.79}, "positions_Å": "Y1 8.39 9.01 9.01; F2 9.17 7.82 7.58; F3 6.40 8.99 9.36; F4 9.59 10.21 10.10; C5 8.05 10.98 7.16; O6 7.91 11.78 6.39; C7 8.73 7.04 10.84; O8 8.87 6.22 11.60"}, {"state": "YF₃", "formula": "YF₃", "bonded_neighbours_Å": {"Y1": "F2 1.99, F4 1.99, F3 1.99"}, "bader_charges_e": {"Y1": 2.32, "F4": -0.77}}]}, "run_times": ["r²SCAN+rVV10 relaxation in our DFT code, with the learned potential PET-MAD choosing the steps, 9 runs (122 to 128 atoms): 54 to 246 s each on 16 vCPUs (AMD EPYC, AMD EPYC 9755, Intel Xeon).", "r²SCAN+rVV10 single point in our DFT code, with a search for lower electronic states, 9 runs (122 to 128 atoms): 121 to 283 s each on 16 vCPUs (AMD EPYC, AMD EPYC 9755, Intel Xeon).", "search for low forms with the learned potential PET-MAD and D3(BJ), 6 runs (122 to 128 atoms): 1,152 to 2,881 s each on 16 vCPUs (AMD EPYC, Intel Xeon).", "search for low forms with the learned potential PET-MAD and D3(BJ) (126 atoms): 2,419 s on 32 vCPUs (AMD EPYC).", "rev-vdW-DF2 single point in our DFT code, with a search for lower electronic states, 3 runs (122 to 128 atoms): 57 to 161 s each on 16 vCPUs (AMD EPYC, AMD EPYC 9755).", "RPBE single point in our DFT code, with a search for lower electronic states, 3 runs (122 to 128 atoms): 62 to 110 s each on 16 vCPUs (AMD EPYC, AMD EPYC 9755, Intel Xeon).", "HSE06-D3(BJ) single point in our DFT code, with a search for lower electronic states (126 atoms): 28 s on one H200.", "ωB97M-V single point in our DFT code, with a search for lower electronic states (126 atoms): 46 s on one H200.", "HSE06-D3(BJ) single point in our DFT code, with a search for lower electronic states (128 atoms): 492 s on 16 vCPUs (AMD EPYC).", "ωB97M-V single point in our DFT code, with a search for lower electronic states (128 atoms): 2,541 s on 16 vCPUs (AMD EPYC).", "search for a molecule's low forms with the learned potential OrbMol-v2, 3 runs (3 to 8 atoms): 7 to 24 s each on 8 vCPUs (AMD EPYC, Intel Xeon).", "r²SCAN+rVV10 relaxation of a molecule in our DFT code, with the learned potential OrbMol-v2 choosing the steps, 4 runs (2 to 8 atoms): 11 to 38 s each on 16 vCPUs (AMD EPYC, Intel Xeon).", "r²SCAN+rVV10 single point of a molecule in our DFT code, with a search for lower electronic states, 4 runs (2 to 8 atoms): 36 to 303 s each on 8 vCPUs (AMD EPYC, Intel Xeon).", "rev-vdW-DF2 single point of a molecule in our DFT code, with a search for lower electronic states, 3 runs (2 to 8 atoms): 18 to 56 s each on 8 vCPUs (AMD EPYC, AMD EPYC 9755).", "RPBE single point of a molecule in our DFT code, with a search for lower electronic states, 3 runs (2 to 8 atoms): 11 to 42 s each on 8 vCPUs (AMD EPYC, AMD EPYC 9755).", "HSE06-D3(BJ) single point of a molecule in our DFT code, with a search for lower electronic states, 2 runs (2 to 4 atoms): 18 to 25 s each on 8 vCPUs (AMD EPYC).", "ωB97M-V single point of a molecule in our DFT code, with a search for lower electronic states, 2 runs (2 to 4 atoms): 92 to 103 s each on 8 vCPUs (AMD EPYC).", "HSE06-D3(BJ) single point in our DFT code, with a search for lower electronic states (122 atoms): 22 s on one H100.", "ωB97M-V single point in our DFT code, with a search for lower electronic states (122 atoms): 58 s on one H100.", "HSE06-D3(BJ) single point of a molecule in our DFT code, with a search for lower electronic states (8 atoms): 27 s on 16 vCPUs (AMD EPYC).", "ωB97M-V single point of a molecule in our DFT code, with a search for lower electronic states (8 atoms): 269 s on 16 vCPUs (Intel Xeon)."]}